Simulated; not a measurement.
{"formula": "Y4Bi2Sb", "space_group": "I-42d", "property": "Bader charges", "method": {"name": "r²SCAN+rVV10, with Bader's analysis of the density", "program": "our DFT code", "known_error": "In our tests on over 100 crystals, our DFT code's and VASP's mean charges of an element differed by 0.01 e in the median, and by about 0.3 e at most, in perchlorates, where our DFT code's match a calculation with all the electrons."}, "notes": ["A Bader charge is not an oxidation state: in a salt it's usually smaller, and in an alloy it also counts how the atoms share the space.", "Our own script averages the atoms' charges, and gives any maximum of the density on a bond between two like atoms of a non-metal or metalloid to those atoms.", "Electrons between the atoms, as in an electride, count as an atom's unless the density has a maximum there.", "The values leave out spin–orbit coupling.", "The remaining notes are on the crystal's structure and ground state.", "r²SCAN+rVV10 can give a metal moments that are too large, or that the real one lacks, and can choose the wrong order."], "structure": {"cell": {"a": 9.293, "c": 9.328}, "sites": [["Y", "16e", 0.0725, 0.1793, 0.2985], ["Bi", "8d", 0.3773, 0.25, 0.125], ["Sb", "4a", 0, 0, 0]], "relaxed_in": "r²SCAN+rVV10", "starting_structure": "a calculated one from the Alexandria database"}, "values": {"mean_charges_e": {"Y": 1.45, "Bi": -1.89, "Sb": -2.02}, "mean_basin_volumes_Å3": {"Y": 18.7, "Bi": 42.6, "Sb": 41.5}}, "ground_state": {"method": "r²SCAN+rVV10", "program": "our DFT code", "energy_above_hull_meV_per_atom": 44, "magnetic_order": "ferromagnetic"}, "run_times": {"this_property": ["Our DFT code, r²SCAN+rVV10 single point with Bader charges (14 atoms, 6×6×6 k-mesh, spin-polarised): 1.8 min on 16 vCPUs (Intel Xeon)."]}}